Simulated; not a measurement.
{"formula": "Sr2PdAg3Ga4", "space_group": "P-4m2", "property": "Bader charges", "method": {"name": "r²SCAN, with Bader's analysis of the density", "program": "our DFT code", "known_error": "In our tests on over 100 crystals, our DFT code's and VASP's mean charges of an element differed by 0.01 e in the median, and by about 0.3 e at most, in perchlorates, where our DFT code's match a calculation with all the electrons."}, "notes": ["Sites are numbered by element in the order of the structure's list, and are given only where an element's atoms differ by 0.05 e or more.", "A Bader charge is not an oxidation state: in a salt it's usually smaller, and in an alloy it also counts how the atoms share the space.", "Our own script averages the atoms' charges, and gives any maximum of the density on a bond between two like atoms of a non-metal or metalloid to those atoms.", "Electrons between the atoms, as in an electride, count as an atom's unless the density has a maximum there."], "structure": {"cell": {"a": 4.437, "c": 10.857}, "sites": [["Sr", "2g", 0, 0.5, 0.2478], ["Pd", "1a", 0, 0, 0], ["Ag", "1b", 0.5, 0.5, 0], ["Ag", "2g", 0, 0.5, 0.6376], ["Ga", "1c", 0.5, 0.5, 0.5], ["Ga", "1d", 0, 0, 0.5], ["Ga", "2g", 0, 0.5, 0.8814]], "relaxed_in": "r²SCAN", "starting_structure": "a calculated one from the Alexandria database"}, "values": {"mean_charges_e": {"Sr": 1.42, "Pd": -0.79, "Ag": -0.67, "Ga": -0.01}, "charges_of_unlike_sites_e": {"Ag1": -0.51, "Ag2": -0.76, "Ga1": -0.04, "Ga2": -0.04, "Ga3": 0.03}, "mean_basin_volumes_Å3": {"Sr": 19.4, "Pd": 23.4, "Ag": 24.1, "Ga": 19.8}}, "ground_state": {"method": "r²SCAN", "program": "our DFT code", "energy_above_hull_meV_per_atom": 64, "magnetic_order": "none"}, "run_times": {"this_property": ["Our DFT code, r²SCAN single point with Bader charges (10 atoms, 384 k-points): 39 s on 4 vCPUs (AMD EPYC)."]}}